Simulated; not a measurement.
{"formula": "NaTmGe2O6", "space_group": "C2/c", "property": "effective masses", "method": {"name": "r²SCAN without spin–orbit coupling or phonons, as the bare bands' conductivity masses, averaged over each edge's carriers at 300 K", "program": "Our DFT code and BoltzTraP2 26.3.1"}, "notes": ["A carrier's mass is the harmonic mean over directions.", "The distance to the next band is the least at one k-point, among the states within 0.1 eV of the edge.", "Real 4f levels, which are left out, can lie within the gap, and then take the place of a band edge.", "Coordinates of k are in the reciprocal axes of the conventional cell.", "The remaining notes are on the crystal's structure and ground state.", "Tm is calculated as trivalent, with its 4f electrons held in the core, so their moment and levels are left out. Its PAW file is pslibrary's, regenerated with an added f projector that was set by agreement with VASP.", "Tm's empty 4f level may really lie below the conduction band, and narrow the gap.", "The gap in r²SCAN is usually too narrow, unless a real 4f level lies inside it."], "caution": "Some of these results are doubtful; see the notes after them.", "structure": {"cell": {"a": 10.405, "b": 9.449, "c": 5.651, "beta": 107.34}, "sites": [["Na", "4e", 0, 0.1927, 0.25], ["Tm", "4e", 0, 0.6048, 0.25], ["Ge", "8f", 0.2091, 0.0885, 0.7457], ["O", "8f", 0.1155, 0.4199, 0.1469], ["O", "8f", 0.1395, 0.2529, 0.6694], ["O", "8f", 0.1415, 0.0145, 0.9727]], "relaxed_in": "r²SCAN", "starting_structure": "a calculated one from the Alexandria database"}, "values": {"electron_mass_mₑ": 0.43, "electron_masses_by_direction_mₑ": {"at 7° from the normal to the ab plane": 0.38, "at 7° from a": 0.44, "along b": 0.5}, "electron_density_of_states_mass_mₑ": 0.43, "effective_density_of_conduction_states_at_300_K_per_cm3": 7e+18, "conduction_bottom_at": "Γ", "distance_to_the_next_conduction_band_eV": 1.85, "hole_mass_mₑ": 6.3, "hole_masses_by_direction_mₑ": {"at 24° from c": 4.2, "along b": 5.4, "at 9° from [101]": 19}, "hole_density_of_states_mass_mₑ": 7.5, "effective_density_of_valence_states_at_300_K_per_cm3": 5.2e+20, "valence_top_at": "zone-boundary point k = (1, 0, 0)", "distance_to_the_next_valence_band_eV": 0.0}, "ground_state": {"method": "r²SCAN", "program": "our DFT code", "energy_above_hull_meV_per_atom": 4, "magnetic_order_without_4f_moments": "none"}, "notes_on_the_results": {"notes": ["The valence band comes within 0.02 eV of its top at Γ too.", "HSE06 puts a band edge in another valley, so the masses may differ from these.", "A check of the slopes at some points suggests that the interpolation makes the holes about 13% too heavy."], "on_the_method": {"known_error": "We have no test on bands as narrow as its holes', whose masses depend strongly on the functional, and whose real carriers often hop as small polarons."}}, "run_times": {"this_property": ["Our DFT code, r²SCAN single point with band energies, 5 runs (20 atoms, 36 k-points): from 16 s (bands at 245 k-points) to 23 s (bands at 295 k-points) on 16 vCPUs (Intel Xeon), summing to 1.7 min.", "BoltzTraP2, band interpolation and Boltzmann transport (20 atoms, 7 bands, 574 irreducible k-points): 7 s on 4 vCPUs (AMD EPYC).", "Together these used 27 vCPU-minutes."]}}